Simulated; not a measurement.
{"formula": "C10H12N2O6S2", "space_group": "P2_1/c", "property": "electric field gradients and quadrupole couplings", "method": {"name": "r²SCAN+rVV10", "program": "dft", "known_error": "In our tests on 74 crystals, 83 quadrupole couplings of various elements lay typically 10% from the measured ones, and within 25% four times in five, though small ones can be far off."}, "notes": ["The gradients are for atoms at rest. Vzz is the tensor's principal value of largest size. A coupling is the size of eQVzz/h, for the isotope's tabulated quadrupole moment Q (Stone, IAEA, INDC(NDS)-0833, 2021). A site's number counts its element's sites in the structure's order.", "Our tests had no ²H, and no ¹⁴N in a molecule. Where water or a CH₃, NH₃ or NH₄ group turns, a measured coupling is an average, and can be far smaller.", "The remaining notes are on the crystal's structure and ground state.", "In a crystal of molecules, the gap in r²SCAN+rVV10 was typically 35 to 45% narrower than by G₀W₀ in our tests."], "structure": {"cell": {"a": 10.798, "b": 7.499, "c": 7.164, "beta": 93.81}, "sites": [["C", "4e", -0.008, 0.1178, 0.3282], ["C", "4e", 0.0632, 0.0151, 0.0343], ["C", "4e", 0.0874, 0.0825, 0.2173], ["C", "4e", 0.1318, 0.5875, 0.2357], ["C", "4e", 0.1588, 0.5227, 0.4127], ["H", "4e", 0.0118, 0.1675, 0.4683], ["H", "4e", 0.1819, 0.1086, 0.2702], ["H", "4e", 0.2059, 0.6171, 0.1463], ["H", "4e", 0.4217, 0.6216, 0.0909], ["H", "4e", 0.4219, 0.5872, 0.8525], ["H", "4e", 0.4515, 0.1804, 0.5263], ["O", "4e", 0.3292, 0.1991, 0.0399], ["O", "4e", 0.3404, 0.6093, 0.6488], ["O", "4e", 0.3907, 0.5394, 0.332], ["N", "4e", 0.4748, 0.5876, 0.9815], ["S", "4e", 0.3173, 0.0103, 0.9871]], "relaxed_in": "r²SCAN+rVV10", "starting_structure": "a measured one from the Crystallography Open Database"}, "values": {"sites": {"C1": {"Vzz_1e21_V_per_m2": 3.24, "asymmetry": 0.18}, "C2": {"Vzz_1e21_V_per_m2": 2.36, "asymmetry": 0.36}, "C3": {"Vzz_1e21_V_per_m2": 3.13, "asymmetry": 0.3}, "C4": {"Vzz_1e21_V_per_m2": 3.35, "asymmetry": 0.1}, "C5": {"Vzz_1e21_V_per_m2": -2.1, "asymmetry": 0.16}, "H1": {"Vzz_1e21_V_per_m2": 2.89, "asymmetry": 0.05, "isotope": "2H", "quadrupole_coupling_size_MHz": 0.2, "highest_NQR_line_MHz": 0.152}, "H2": {"Vzz_1e21_V_per_m2": 2.84, "asymmetry": 0.08, "isotope": "2H", "quadrupole_coupling_size_MHz": 0.196, "highest_NQR_line_MHz": 0.151}, "H3": {"Vzz_1e21_V_per_m2": 2.92, "asymmetry": 0.06, "isotope": "2H", "quadrupole_coupling_size_MHz": 0.202, "highest_NQR_line_MHz": 0.154}, "H4": {"Vzz_1e21_V_per_m2": 2.71, "asymmetry": 0.04, "isotope": "2H", "quadrupole_coupling_size_MHz": 0.187, "highest_NQR_line_MHz": 0.143}, "H5": {"Vzz_1e21_V_per_m2": 2.04, "asymmetry": 0.13, "isotope": "2H", "quadrupole_coupling_size_MHz": 0.141, "highest_NQR_line_MHz": 0.11}, "H6": {"Vzz_1e21_V_per_m2": 1.85, "asymmetry": 0.13, "isotope": "2H", "quadrupole_coupling_size_MHz": 0.128, "highest_NQR_line_MHz": 0.1}, "O1": {"Vzz_1e21_V_per_m2": 12.7, "asymmetry": 0.18, "isotope": "17O", "quadrupole_coupling_size_MHz": 7.88, "highest_NQR_line_MHz": 2.35}, "O2": {"Vzz_1e21_V_per_m2": 12.8, "asymmetry": 0.12, "isotope": "17O", "quadrupole_coupling_size_MHz": 7.91, "highest_NQR_line_MHz": 2.36}, "O3": {"Vzz_1e21_V_per_m2": 12.6, "asymmetry": 0.13, "isotope": "17O", "quadrupole_coupling_size_MHz": 7.79, "highest_NQR_line_MHz": 2.33}, "N": {"Vzz_1e21_V_per_m2": 8.6, "asymmetry": 0.15, "Vzz_axis": "towards a neighbouring N", "isotope": "14N", "quadrupole_coupling_size_MHz": 4.25, "highest_NQR_line_MHz": 3.35}, "S": {"Vzz_1e21_V_per_m2": -1.51, "asymmetry": 0.55, "isotope": "33S", "quadrupole_coupling_size_MHz": 2.53, "highest_NQR_line_MHz": 1.33}}}, "ground_state": {"method": "r²SCAN+rVV10", "program": "dft", "energy_above_hull_meV_per_atom": 211, "magnetic_order": "none"}, "notes_on_the_results": {"notes": ["By Löwdin's projections, N's p orbital along the axis of Vzz holds 1.06 electrons, and the two across it 1.45 each on average. These counts move charge from anions to cations, so they compare only between sites with like neighbours, and to about 0.03 electron. In our tests such counts followed large changes of a gradient, but not always those of about 10%."]}, "run_times": {"this_property": ["r²SCAN+rVV10 single point with electric field gradients (64 atoms, 72 k-points): 18 s on 16 vCPUs (AMD EPYC).", "r²SCAN+rVV10 single point (64 atoms, 72 k-points): 17 s on 16 vCPUs (AMD EPYC).", "Together these used 9.3 vCPU-minutes."]}}